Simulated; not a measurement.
{"formula": "Ca4MgS5", "space_group": "Immm", "property": "surface energy and band edges", "of": {"face": "(0 1 1)", "termination": "half a plane of Mg, with S at 0.50 Å beneath it as cut"}, "method": {"name": "r²SCAN on a slab, with HSE06 for the band edges that are marked so", "program": "dft", "known_error": "In our tests on ten faces, ionisation energies were on average 0.4 eV off in HSE06 and 0.8 in r²SCAN, and up to 1.1 and 1.7 too low (MgO), and seven faces' affinities 0.3 and 0.4 eV off on average, and up to 0.9 and 1.2; the surface energy is untested."}, "notes": ["The band edges are the crystal's own, and leave out the face's states in the gap.", "The cut leaves half of one plane on each side, and a face that ends in a whole plane can have very different values.", "The slab is bare and stoichiometric. A learned potential (PET-OMat) chose its cut and starting positions, from which r²SCAN relaxed it, with its middle held. A reconstruction may have been missed.", "The remaining notes are on the crystal's structure and ground state.", "The gap in r²SCAN is typically 20 to 30% too narrow, by our tests."], "structure": {"cell": {"a": 3.95, "b": 5.636, "c": 19.79}, "sites": [["Ca", "4i", 0, 0, 0.1969], ["Ca", "4i", 0, 0, 0.4019], ["Mg", "2a", 0, 0, 0], ["S", "2d", 0.5, 0, 0.5], ["S", "4j", 0.5, 0, 0.0919], ["S", "4j", 0.5, 0, 0.2992]], "relaxed_in": "r²SCAN", "starting_structure": "a calculated one from the Alexandria database", "slab": {"atoms": 80, "thickness_A": 21.7, "surface_cell": {"a": 7.9, "b": 10.48, "gamma": 79.1}}}, "values": {"surface_energy_J_per_m2": 0.67, "ionisation_energy_eV": 5.42, "electron_affinity_eV": 2.5, "ionisation_energy_hse06_eV": 5.77, "electron_affinity_hse06_eV": 2.25, "gap_at_face_eV": 2.79, "filled_surface_states_above_valence_top_eV": 0.13, "tensile_surface_stress_averaged_over_directions_N_per_m": -0.3, "outer_atoms_move_out_from_slab_middle_A": {"Mg": -0.44}}, "ground_state": {"method": "r²SCAN", "program": "dft", "energy_above_hull_meV_per_atom": 28, "magnetic_order": "none"}, "notes_on_the_results": {"notes": ["The cut breaks 9.8 Ca–S (2.82 Å) and 7.4 Mg–S (2.68 to 2.82 Å) bonds per nm², for the two new faces together."]}, "run_times": {"this_property": ["The learned potential PET-OMat, first guess at the structure, which DFT may not use (10 atoms): 10 s on 4 vCPUs (AMD EPYC).", "The learned potential PET-OMat, screening and relaxations of candidate slabs, 3 runs (at most 128 atoms): from 35 s (1 face) to 5.1 min (14 faces) on 16 vCPUs, summing to 6.9 min.", "r²SCAN relaxation in a fixed cell, 6 runs (cell with vacuum): from 17 s (40 atoms, 9 k-points, 4 steps) to 55 s (60 atoms, 9 k-points, 4 steps) on 16 vCPUs, summing to 3.1 min.", "r²SCAN single point, 7 runs (cell with vacuum): from 16 s (60 atoms, 6 k-points) to 42 s (60 atoms, 8 k-points) on 16 vCPUs, summing to 3.0 min.", "r²SCAN single point, 5 runs: from 23 s (10 atoms, 108 k-points) to 34 s (40 atoms, 4 k-points, cell with vacuum) on 4 vCPUs (Intel Xeon), summing to 2.3 min.", "r²SCAN single point with band energies, 3 runs (cell with vacuum): from 44 s (60 atoms, 12 k-points, bands at 15 k-points) to 82 s (80 atoms, 6 k-points, bands at 17 k-points) on 16 vCPUs (AMD EPYC), summing to 3.1 min.", "r²SCAN single point with band energies (10 atoms, 48 k-points, bands at 1 k-point): 10 s on 4 vCPUs (Intel Xeon).", "HSE06 single point with band energies (10 atoms, 48 k-points, bands at 2 k-points): 25 s on 16 vCPUs (AMD EPYC).", "HSE06 single point, 3 runs (cell with vacuum): from 39 s (40 atoms, 3 k-points) to 86 s (60 atoms, 4 k-points) on 16 vCPUs (AMD EPYC), summing to 2.8 min.", "Together these used 5.3 vCPU-hours.", "These runs were for 3 cuts of its faces together."]}}